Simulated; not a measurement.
{"series": "Reduction of W(V) with 1 × fluoride, at a net charge of q, to W(IV), with no proton", "what_changes": "the net charge q, by protons", "about": "These values are gathered from the members' own records, and the series may have further members that aren't given here. A pair of members is compared in the methods that have both. The methods disagree on it if two put it in opposite orders, each by more than any stated margin, and it's otherwise too close to tell if one is within that margin. Signs are counted likewise. A percentage is null where the mean size is within the margin. Agreement between methods doesn't show that they're right.", "quantities": [{"quantity": "standard potential against the hydrogen electrode, in V, with 12 outer waters", "methods_and_checks": ["Single points in def2-TZVPD and SMD water, with any CCSD(T) in a local approximation (DLPNO) and near its basis limit, on B3LYP-D4's structures and vibrations of the lowest forms that a learned potential proposed, at 25 °C. Any CCSD(T) has ωB97M-V's outer waters. All methods share their arrangements, which scatter by about 6 kJ/mol a solute, so small differences between members may be chance. Against 76 potentials that were measured, or follow from measured constants, ωB97M-V's values with 12 outer waters were 0.20 V off on average (34% of their mean size), with a mean error of +0.12. The other methods' average misses were: PBE0-D3(BJ) 0.19, r²SCAN-D4 0.31, CCSD(T) 0.08 (on 12). Between like-charged cases that differ only in the ion or the ligand, the 104 changes were off by 35% of their measured mean size, and 96% of the 83 of 0.2 V or more had the right sign. Within one oxidation state, the 46 changes were off by 14% of their measured mean size, and 100% of the 35 of 0.2 V or more had the right sign. The check of ωB97M-V, whose marks were 0.3 V, 50% and 85%, was passed."], "members": [{"member": "q = 0", "note": "[WOF(OH)₂(H₂O)₂] + e⁻ ⇌ [WF(OH)₄(H₂O)]⁻.", "ωB97M-V": -1.2, "PBE0-D3(BJ)": -1.23, "r²SCAN-D4": -1.41}, {"member": "q = −1", "note": "[WOF(OH)₃]⁻ + H₂O + e⁻ ⇌ [WF(OH)₅]²⁻.", "ωB97M-V": -1.28, "PBE0-D3(BJ)": -1.43, "r²SCAN-D4": -1.53}], "agreement": {"margin": 0.05, "all methods": {"on_each_member's_sign": {"agree": 2, "disagree": 0}, "on_each_pair's_order": {"agree": 1, "disagree": 0}}, "PBE0-D3(BJ) against ωB97M-V": {"on_each_member's_sign": {"agree": 2, "disagree": 0}, "on_each_pair's_order": {"agree": 1, "disagree": 0}, "mean_difference": -0.09, "mean_absolute_difference_as_percent_of_the_mean_size": 7.3, "mean_absolute_difference_in_changes_between_members_as_percent_of_their_mean_size": 150.0}, "r²SCAN-D4 against ωB97M-V": {"on_each_member's_sign": {"agree": 2, "disagree": 0}, "on_each_pair's_order": {"agree": 1, "disagree": 0}, "mean_difference": -0.23, "mean_absolute_difference_as_percent_of_the_mean_size": 18.5, "mean_absolute_difference_in_changes_between_members_as_percent_of_their_mean_size": 50.0}}}, {"quantity": "standard potential against the hydrogen electrode, in V, with no outer waters", "methods_and_checks": ["Single points in def2-TZVPD and SMD water, with any CCSD(T) in a local approximation (DLPNO) and near its basis limit, on B3LYP-D4's structures and vibrations of the lowest forms that a learned potential proposed, at 25 °C. Each species' form was chosen by ωB97M-V, allowing for outer waters, and so needn't be its lowest without them, or in another method. Against 76 potentials that were measured, or follow from measured constants, ωB97M-V's values with no outer waters were 0.47 V off on average (83% of their mean size), with a mean error of +0.43. The other methods' average misses were: PBE0-D3(BJ) 0.36, r²SCAN-D4 0.27, LC-ωPBE-D3(BJ) 0.44, CCSD(T) 0.29 (on 12). Between like-charged cases that differ only in the ion or the ligand, the 104 changes were off by 29% of their measured mean size, and 99% of the 83 of 0.2 V or more had the right sign. Within one oxidation state, the 46 changes were off by 18% of their measured mean size, and 100% of the 35 of 0.2 V or more had the right sign. The check of ωB97M-V, whose marks were 0.3 V, 50% and 85%, was missed."], "members": [{"member": "q = 0", "note": "[WOF(OH)₂(H₂O)₂] + e⁻ ⇌ [WF(OH)₄(H₂O)]⁻.", "ωB97M-V": -1.15, "PBE0-D3(BJ)": -1.38, "r²SCAN-D4": -1.54, "LC-ωPBE-D3(BJ)": -1.26}, {"member": "q = −1", "note": "[WOF(OH)₃]⁻ + H₂O + e⁻ ⇌ [WF(OH)₅]²⁻.", "ωB97M-V": -1.77, "PBE0-D3(BJ)": -2.09, "r²SCAN-D4": -2.19, "LC-ωPBE-D3(BJ)": -1.9}], "agreement": {"margin": 0.05, "all methods": {"on_each_member's_sign": {"agree": 2, "disagree": 0}, "on_each_pair's_order": {"agree": 1, "disagree": 0}}, "PBE0-D3(BJ) against ωB97M-V": {"on_each_member's_sign": {"agree": 2, "disagree": 0}, "on_each_pair's_order": {"agree": 1, "disagree": 0}, "mean_difference": -0.275, "mean_absolute_difference_as_percent_of_the_mean_size": 18.8, "mean_absolute_difference_in_changes_between_members_as_percent_of_their_mean_size": 14.5}, "r²SCAN-D4 against ωB97M-V": {"on_each_member's_sign": {"agree": 2, "disagree": 0}, "on_each_pair's_order": {"agree": 1, "disagree": 0}, "mean_difference": -0.405, "mean_absolute_difference_as_percent_of_the_mean_size": 27.7, "mean_absolute_difference_in_changes_between_members_as_percent_of_their_mean_size": 4.8}, "LC-ωPBE-D3(BJ) against ωB97M-V": {"on_each_member's_sign": {"agree": 2, "disagree": 0}, "on_each_pair's_order": {"agree": 1, "disagree": 0}, "mean_difference": -0.12, "mean_absolute_difference_as_percent_of_the_mean_size": 8.2, "mean_absolute_difference_in_changes_between_members_as_percent_of_their_mean_size": 3.2}}}]}